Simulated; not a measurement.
{"material": "amorphous Ga₅₅Zn₄₅ oxide", "family": "amorphous oxide semiconductors", "design": {"base": "Ga", "second": "Zn", "second_percent": 45, "third": null, "third_percent": 0, "fourth": null, "fourth_percent": 0}, "nominal_atomic_percent": {"Ga": 24.18, "O": 56.04, "Zn": 19.78}, "method": "One cell of this glass, which learned potentials quenched from the melt and DFT then relaxed. One cell's values scatter about the glass's. Springs kept the hot anions from pairing. So fast a quench leaves more disorder than a real glass has, and the composition may really crystallise or unmix. VASP then calculated the cells in r²SCAN+rVV10 at one k-point, without spin. A cell counts as relaxed if no force is over 0.15 eV/Å. A learned potential proposes how the ions follow a strain or a field, and directions in which it slides are pinned. That can leave one cell's modulus a fifth too high. The moduli are Voigt's averages, an upper bound. Neighbours are counted within 1.32 times the cation's usual distance to its three nearest anions, and their means are over the cations. The mean bond length averages each kind of bond's median. The formation energy is from the elements' crystals and molecules, whose runs had their own cutoff and k-meshes, with no correction. The electrons' responses are plain r²SCAN's. The spectrum is of independent electrons on a finer mesh, with the empty bands raised by HSE06's shift. Tauc's line is fitted where α is 30,000 to 200,000 per cm, and no gap is given where it ends well below the cells' lowest transitions. The index is at 633 nm, from ε∞ in a finite field, with that spectrum's dispersion.", "check_against_measurements": {"summary": "Against measurements on dense films and bulk glasses of oxides and oxynitrides, this method's mean error, and its root-mean-square error in a change, were: density 1% low and 5% (45 cases); Young's modulus 18% low and 21% (29 cases); index 1% high and 3% (34 cases); dielectric constant κ 3% low and 37% (76 cases); Tauc gap 13% low and 23% (31 cases, and 1 with no value). Over amorphous materials of all sorts, they were 1% high and 2% for 50 bond lengths, and 1% high and 13% for 53 coordination numbers. No formation energy or thermal conductivity was compared.", "properties": {"density": {"bar": "met", "least_change_taken_as_resolved": "12%"}, "Young's modulus": {"bar": "missed, with an error in a change of 21% (23% among films), against a bar of 11% and 64% for predicting no change", "least_change_taken_as_resolved": "26%"}, "refractive index": {"bar": "missed, with an error in a change of 4.1% among films, against a bar of 3.5% and 19% for predicting no change", "least_change_taken_as_resolved": "7%"}, "dielectric constant κ": {"bar": "missed, with an error in a change of 37% (45% among films), against a bar of 15% and 90% for predicting no change", "least_change_taken_as_resolved": "57%"}, "mean bond length": {"bar": "missed, with an error in a change of 2.7% among films, against a bar of 2% and 22% for predicting no change", "least_change_taken_as_resolved": "4%"}, "mean coordination number": {"bar": "missed, with an error in a change of 13% (15% among films), against a bar of 10% and 69% for predicting no change", "least_change_taken_as_resolved": "17%"}}}, "atoms_in_the_cell": {"Ga": 24, "O": 55, "Zn": 19}, "density_g_per_cm3": 5.243, "youngs_modulus_gpa": 99.978, "mean_coordination": 4.279, "mean_bond_length_angstrom": 1.918, "formation_energy_ev_per_atom": -1.825, "bulk_modulus_gpa": 93.921, "shear_modulus_gpa": 37.797, "failures": [], "structure_from_the_learned_potential": {"cubic_cell_side_angstrom": 10.647, "positions_angstrom": {"Ga": [[9.976, 6.311, 2.941], [1.551, 0.361, 4.823], [7.079, 5.333, 3.26], [5.487, 3.242, 5.298], [7.366, 8.664, 9.906], [2.681, 2.484, 10.601], [1.175, 3.388, 5.571], [0.88, 6.564, 5.848], [9.061, 2.714, 10.458], [4.966, 10.443, 9.153], [3.781, 5.765, 6.472], [5.82, 2.788, 10.306], [7.228, 8.62, 2.728], [4.973, 6.201, 9.537], [4.367, 10.123, 1.764], [1.863, 6.753, 8.679], [6.75, 4.81, 7.638], [8.996, 10.47, 1.576], [8.653, 7.077, 7.618], [1.52, 10.527, 1.623], [0.413, 4.864, 0.346], [4.712, 0.138, 4.858], [0.002, 9.099, 9.774], [10.079, 4.545, 8.023]], "O": [[9.362, 1.6, 1.236], [1.523, 8.089, 9.874], [6.644, 9.793, 8.664], [3.035, 9.969, 5.007], [1.74, 1.725, 6.109], [4.146, 3.419, 0.667], [2.393, 2.473, 8.78], [0.777, 5.331, 9.198], [4.695, 9.494, 0.05], [9.091, 8.186, 9.193], [0.575, 7.175, 4.154], [6.587, 6.986, 3.929], [8.957, 7.847, 2.853], [5.99, 9.569, 5.39], [8.452, 5.301, 8.62], [0.143, 10.474, 8.587], [3.688, 6.428, 0.154], [10.01, 2.785, 8.858], [2.107, 5.094, 5.934], [6.789, 3.652, 4.027], [10.073, 6.132, 6.851], [8.233, 10.258, 3.278], [4.963, 1.598, 5.99], [1.07, 0.833, 3.098], [8.875, 5.134, 3.684], [7.669, 9.372, 0.912], [10.61, 9.791, 0.88], [0.558, 6.224, 1.587], [7.397, 3.449, 6.593], [6.865, 6.637, 7.173], [10.619, 10.124, 5.206], [10.241, 3.574, 6.421], [2.632, 9.043, 1.956], [1.64, 7.704, 7.063], [4.589, 0.699, 3.092], [8.513, 0.692, 6.609], [4.165, 7.334, 5.6], [3.727, 10.208, 7.834], [7.514, 2.393, 9.563], [2.826, 0.784, 0.738], [5.884, 4.563, 9.344], [6.443, 5.284, 1.555], [5.399, 8.795, 2.592], [3.656, 6.386, 8.219], [0.991, 3.827, 3.803], [4.158, 3.464, 3.962], [9.234, 4.434, 0.534], [5.073, 4.527, 6.576], [3.409, 6.148, 2.897], [6.38, 2.212, 1.368], [4.89, 1.612, 9.249], [6.539, 7.059, 10.005], [8.691, 8.525, 6.352], [1.187, 3.271, 0.846], [9.218, 2.333, 3.809]], "Zn": [[6.204, 7.666, 5.751], [9.023, 0.71, 4.739], [7.598, 5.419, 10.544], [9.574, 8.605, 4.532], [2.688, 4.551, 3.598], [7.132, 10.02, 6.82], [8.737, 3.74, 5.117], [0.185, 2.543, 2.557], [8.179, 2.13, 7.786], [4.779, 2.52, 2.421], [4.494, 5.252, 1.461], [0.821, 1.586, 8.274], [7.738, 2.408, 2.61], [1.908, 7.321, 2.528], [3.676, 1.599, 7.546], [3.206, 8.279, 0.142], [9.917, 9.933, 7.033], [4.608, 7.434, 3.666], [3.207, 8.841, 6.623]]}}, "structure_relaxed_by_dft": {"cubic_cell_side_angstrom": 10.633, "positions_angstrom": {"Ga": [[9.97, 6.282, 2.933], [1.558, 0.348, 4.814], [7.067, 5.314, 3.255], [5.469, 3.222, 5.296], [7.343, 8.671, 9.897], [2.696, 2.484, 10.569], [1.186, 3.381, 5.561], [0.871, 6.559, 5.839], [9.046, 2.718, 10.458], [4.956, 10.444, 9.124], [3.778, 5.749, 6.452], [5.81, 2.789, 10.302], [7.209, 8.606, 2.732], [4.974, 6.2, 9.513], [4.371, 10.13, 1.75], [1.871, 6.754, 8.67], [6.74, 4.794, 7.635], [8.983, 10.46, 1.592], [8.635, 7.065, 7.617], [1.528, 10.523, 1.617], [0.43, 4.857, 0.338], [4.709, 0.121, 4.845], [0.003, 9.086, 9.772], [10.073, 4.533, 8.012]], "O": [[9.351, 1.608, 1.254], [1.531, 8.084, 9.873], [6.64, 9.797, 8.634], [3.035, 9.925, 4.979], [1.757, 1.71, 6.107], [4.145, 3.432, 0.678], [2.38, 2.502, 8.748], [0.788, 5.321, 9.174], [4.718, 9.481, 0.036], [9.075, 8.174, 9.188], [0.579, 7.169, 4.136], [6.559, 6.962, 3.928], [8.932, 7.814, 2.835], [6.002, 9.545, 5.358], [8.443, 5.286, 8.616], [0.144, 10.468, 8.586], [3.669, 6.414, 0.137], [10.004, 2.783, 8.865], [2.098, 5.082, 5.931], [6.749, 3.622, 3.998], [10.039, 6.107, 6.821], [8.222, 10.236, 3.298], [4.966, 1.575, 5.992], [1.083, 0.851, 3.095], [8.86, 5.114, 3.699], [7.65, 9.378, 0.917], [10.597, 9.784, 0.89], [0.574, 6.22, 1.577], [7.4, 3.442, 6.577], [6.836, 6.631, 7.185], [10.613, 10.091, 5.198], [10.237, 3.531, 6.428], [2.639, 9.039, 1.954], [1.608, 7.715, 7.06], [4.581, 0.715, 3.091], [8.523, 0.688, 6.615], [4.147, 7.324, 5.583], [3.71, 10.196, 7.812], [7.502, 2.387, 9.554], [2.843, 0.782, 0.722], [5.87, 4.553, 9.335], [6.442, 5.266, 1.542], [5.384, 8.788, 2.579], [3.663, 6.407, 8.189], [0.96, 3.847, 3.797], [4.102, 3.449, 3.992], [9.229, 4.44, 0.556], [5.066, 4.507, 6.576], [3.405, 6.148, 2.88], [6.362, 2.183, 1.375], [4.854, 1.626, 9.242], [6.535, 7.054, 10.005], [8.676, 8.511, 6.341], [1.199, 3.26, 0.846], [9.203, 2.323, 3.818]], "Zn": [[6.189, 7.648, 5.748], [9.021, 0.702, 4.748], [7.601, 5.423, 10.535], [9.553, 8.583, 4.516], [2.661, 4.566, 3.578], [7.136, 10.008, 6.793], [8.741, 3.73, 5.122], [0.18, 2.55, 2.55], [8.192, 2.129, 7.783], [4.765, 2.542, 2.436], [4.492, 5.261, 1.455], [0.816, 1.589, 8.24], [7.723, 2.387, 2.616], [1.904, 7.33, 2.517], [3.65, 1.606, 7.516], [3.223, 8.274, 0.142], [9.924, 9.9, 7.03], [4.585, 7.444, 3.66], [3.192, 8.822, 6.614]]}}, "run_times": ["melt and quench on the learned potential PET-MAD-S 1.6 (with VASP's single points, to correct its pressure), 6 runs (98 to 100 atoms): 1,733 to 3,811 s each on 16 vCPUs (AMD EPYC, Intel Xeon).", "r²SCAN+rVV10 relaxation in VASP, 6 runs (98 to 100 atoms): 588 to 2,967 s each on 16 vCPUs (AMD EPYC, Intel Xeon).", "r²SCAN response to a field in VASP, 4 runs (98 to 100 atoms): 2,058 to 2,769 s each on 16 vCPUs (AMD EPYC).", "r²SCAN+rVV10 force constants in VASP, 4 runs (98 to 100 atoms): 1,089 to 1,661 s each on 16 vCPUs (AMD EPYC, Intel Xeon).", "r²SCAN+rVV10 elastic constants in VASP, 6 runs (98 to 100 atoms): 1,645 to 3,414 s each on 16 vCPUs (AMD EPYC, Intel Xeon).", "HSE06 levels in VASP, 4 runs (98 to 100 atoms): 334 to 671 s each on 16 vCPUs (AMD EPYC).", "r²SCAN optical spectrum in VASP, 4 runs (98 to 100 atoms): 1,428 to 3,434 s each on 16 vCPUs (AMD EPYC, Intel Xeon)."]}